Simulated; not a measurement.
{"formula": "Ba2YAlS5", "space_group": "Cmc2_1", "property": "dielectric response", "method": {"name": "r²SCAN perturbation theory for the field, and r²SCAN+rVV10 finite displacements for the vibrations, at 0 K", "program": "dft", "known_error": "In our tests against measurements, in r²SCAN, electronic permittivities of main-group and closed-shell compounds were typically 4% too high (65 crystals), and static ones under 20 were 4% off (85, mostly measured at room temperature)."}, "notes": ["The indices and the reflectance, at normal incidence, hold well below the gap and above the vibrations, and the polarisability is by Clausius and Mossotti's relation. A single permittivity is a mean over directions, and the single index and the reflectance follow from the mean electronic permittivity. The principal indices are listed lowest first, and the birefringence is their spread.", "Tensors have x along a and y in the plane of a and b, and a Born tensor is that of the atom at its site's listed position, with a row for each direction of the field. An element's sites are numbered in the structure's order.", "The listed frequencies are harmonic, at Γ and transverse, with each degenerate set given once. Stability away from Γ wasn't calculated.", "The static permittivity is for a cell that keeps its shape, so it leaves out any part from a piezoelectric strain.", "The remaining notes are on the crystal's structure and ground state.", "The gap in r²SCAN+rVV10 is typically 20 to 30% too narrow, by our tests."], "structure": {"cell": {"a": 4.031, "b": 17.928, "c": 12.94}, "sites": [["Ba", "4a", 0, 0.1174, 0], ["Ba", "4a", 0, 0.1299, 0.3568], ["Y", "4a", 0, 0.2037, 0.6562], ["Al", "4a", 0, 0.4431, 0.258], ["S", "4a", 0, 0.042, 0.6654], ["S", "4a", 0, 0.2963, 0.0182], ["S", "4a", 0, 0.3196, 0.3042], ["S", "4a", 0, 0.349, 0.6761], ["S", "4a", 0, 0.498, 0.9069]], "relaxed_in": "r²SCAN+rVV10", "starting_structure": "a calculated one from the Alexandria database"}, "values": {"static_permittivity": 11.3, "electronic_permittivity": 4.85, "ionic_permittivity": 6.42, "refractive_index": 2.2, "principal_refractive_indices": [2.17, 2.19, 2.247], "birefringence": 0.077, "reflectance_below_the_gap": 0.141, "electronic_polarisability_Å3_per_formula_unit": 31.4, "static_permittivity_tensor": [[11.8, 0, 0], [0, 10.9, 0], [0, 0, 11.1]], "electronic_permittivity_tensor": [[5.05, 0, 0], [0, 4.8, 0], [0, 0, 4.71]], "born_charges_e": [{"site": "Ba1", "mean": 2.66, "tensor": [[2.5, 0, 0], [0, 2.52, 0.38], [0, 0.45, 2.96]]}, {"site": "Ba2", "mean": 2.73, "tensor": [[2.71, 0, 0], [0, 2.72, -0.17], [0, 0.07, 2.76]]}, {"site": "Y", "mean": 3.43, "tensor": [[4.14, 0, 0], [0, 3.39, -0.32], [0, -0.31, 2.78]]}, {"site": "Al", "mean": 2.45, "tensor": [[2.97, 0, 0], [0, 2.4, 0.27], [0, 0.33, 1.99]]}, {"site": "S1", "mean": -2.03, "tensor": [[-2.67, 0, 0], [0, -2.05, -0.01], [0, 0.04, -1.37]]}, {"site": "S2", "mean": -2.47, "tensor": [[-3.11, 0, 0], [0, -1.67, 0.13], [0, 0.09, -2.62]]}, {"site": "S3", "mean": -2.22, "tensor": [[-2.36, 0, 0], [0, -2.2, -0.09], [0, -0.18, -2.09]]}, {"site": "S4", "mean": -2.46, "tensor": [[-2.22, 0, 0], [0, -2.72, -0.09], [0, -0.09, -2.46]]}, {"site": "S5", "mean": -2.1, "tensor": [[-1.95, 0, 0], [0, -2.39, 0.05], [0, 0, -1.95]]}], "infrared_active_frequencies_cm-1": [46, 54, 55, 79, 83, 84, 90, 93, 96, 98, 107, 116, 124, 130, 132, 152, 157, 175, 179, 185, 192, 203, 207, 209, 220, 224, 230, 231, 233, 258, 262, 263, 290, 293, 296, 305, 307, 322, 398, 399, 487, 503], "permittivity_that_each_adds": [0.37, 0.01, 0.0, 0.46, 0.05, 0.06, 0.02, 0.06, 0.6, 0.09, 0.18, 0.12, 0.03, 0.22, 0.08, 0.01, 0.0, 0.19, 0.04, 0.25, 0.19, 0.03, 0.04, 0.68, 0.36, 0.04, 0.26, 0.53, 0.49, 0.01, 0.1, 0.13, 0.1, 0.0, 0.0, 0.04, 0.0, 0.34, 0.13, 0.02, 0.07, 0.02], "other_optical_frequencies_cm-1": [68, 71, 73, 134, 187, 190, 209, 233, 321], "highest_polar_longitudinal_frequency_cm-1": 507}, "ground_state": {"method": "r²SCAN+rVV10", "program": "dft", "energy_above_hull_meV_per_atom": 24, "magnetic_order": "none"}, "notes_on_the_results": {"notes": ["Of the 6.42 that the ions add to the mean permittivity, 0.68 comes from the vibration at 209 cm⁻¹ (kinetic energy 86% S), 0.60 from that at 96 cm⁻¹ (49% S, 27% Ba and 15% Al) and 0.53 from that at 231 cm⁻¹ (86% S). The lowest vibration that adds 0.1 or more is at 46 cm⁻¹ (47% Ba, 33% S and 15% Y), and adds 0.37. The polar vibrations' mean frequency, weighted by what each adds and taken over inverse squares, is 117 cm⁻¹.", "The lowest optical vibration's kinetic energy is 47% Ba, 33% S and 15% Y, and the highest one's 63% Al and 37% S."]}, "run_times": {"this_property": ["r²SCAN+rVV10 finite-difference Γ-point phonons with their ground state (18 atoms, 40 k-points): 4.2 min on 16 vCPUs (Intel Xeon).", "r²SCAN DFPT permittivity and Born charges with their ground state (18 atoms, 40 k-points, further k-points of its own for the field's response): 29 s on 16 vCPUs (AMD EPYC).", "Together these used 74 vCPU-minutes."]}}